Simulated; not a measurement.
{"formula": "PbBi2S4", "space_group": "Pnma", "property": "the elastic constants, and the bulk, shear and Young's moduli", "method": {"name": "small strains, starting from the crystal as relaxed in rVV10", "program": "VASP 6.6.1", "run_in": "rVV10", "as_run": ["VASP strained the relaxed crystal, in rVV10."], "in_general": "The cell is strained slightly along each independent direction, its atoms are relaxed, and the elastic constants are read from the stresses, in the ground state's own method and magnetic order. The moduli are Hill's means for a dense polycrystal at 0 K. They say how a perfect crystal gives at first, and nothing of when it yields or breaks. Our DFT code, VASP or ABINIT gives the forces and stresses, and our own scripts fit the constants to them. Outside our DFT code they also relax the atoms, and they correct VASP's stress for its cutoff."}, "notes": ["VASP strained the relaxed crystal, in rVV10."], "values": {"bulk_modulus_in_GPa": 47, "shear_modulus_in_GPa": 24, "Young's_modulus_in_GPa": 61}, "structure": {"cell": {"a": 11.921, "b": 4.144, "c": 14.771}, "sites": [["Pb", "4c", 0.2474, 0.25, 0.1518], ["Bi", "4c", 0.0676, 0.25, 0.8908], ["Bi", "4c", 0.1017, 0.25, 0.4021], ["S", "4c", 0.0166, 0.25, 0.2134], ["S", "4c", 0.0552, 0.25, 0.5909], ["S", "4c", 0.263, 0.25, 0.7999], ["S", "4c", 0.3362, 0.25, 0.5126]], "relaxed_in": "rVV10", "starting_structure": "a measured one from the Crystallography Open Database"}, "notes_on_the_results": {"notes": ["Elastic constants in GPa (atoms relaxed under strains of about 1%, x along a and y in the plane of a and b): C₁₁ = 62.0, C₁₂ = 34.0, C₁₃ = 25.0, C₂₂ = 88.9, C₂₃ = 42.6, C₃₃ = 83.1, C₄₄ = 34.6, C₅₅ = 20.5, C₆₆ = 22.0.", "A polycrystal, by Hill's mean: bulk modulus 47.2 GPa, shear modulus 23.6 GPa, Young's modulus 60.7 GPa, Poisson's ratio 0.29."]}, "run_times": {"this_calculation": ["The learned potential PET-OMat, finite-difference Hessian to precondition DFT's relaxation, 7 runs (28 atoms): 9 to 13 s each on 4 vCPUs (Intel Xeon), summing to 78 s.", "VASP, rVV10 relaxation in a fixed cell for the elastic constants, 7 runs (28 atoms, 24 k-points): from 12 min (2 steps) to 25 min (4 steps) on 32 vCPUs, summing to 2.0 h.", "Together these used 65 vCPU-hours."]}}